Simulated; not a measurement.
{"formula": "Hf4FeRh3", "space_group": "P4/mmm", "property": "magnetocrystalline anisotropy and orbital moments", "method": {"name": "r²SCAN with spin–orbit coupling, in the projected form, by second variation, summed by tetrahedra", "program": "dft", "known_error": "On 20 ferromagnetic metals in our tests, given their measured structures and orders, it had the measured easy direction for 16 and the anisotropy constant within a factor of two for 10, but another order can reverse its sign. r²SCAN has no unique form for spins that can tilt. On 60 random magnets with small cells, in the DFT code but with smearing, older PAW data and coarser k-meshes, the spin–orbit part in its multicollinear form, which we trust less, differed from the projected form's by a median of 21%, and had the other sign for 6. In the projected form, second variation came within 10% of self-consistent runs for 56 of the 58 of those that had both."}, "notes": ["With so heavy an element, second variation can be a third off a self-consistent result.", "The anisotropy is for 0 K, and includes the dipolar energy. We haven't tested the orbital moments against measurements.", "An element's sites are numbered as they come in the structure.", "The remaining notes are on the crystal's structure and ground state.", "r²SCAN puts the magnetic metals Cr, Fe and Co too low in energy beside many of their compounds, so one that has been made can seem unstable, most of all where that element is among its competing phases.", "r²SCAN can give a metal moments that are too large, or that the real one lacks, and can choose the wrong order."], "values": {"anisotropy_constant_MJ_per_m3": 0.058, "anisotropy_energy_meV_per_magnetic_atom": 0.049, "easy_axis": "c", "direction_is_clear_of_the_k_point_error": true, "orbital_moments_μB": {"spins along c": {"Hf1": -0.022, "Fe": 0.042, "Rh2": 0.009}, "spins along a": {"Hf1": -0.022, "Fe": 0.036, "Rh2": 0.017}}}, "structure": {"cell": {"a": 3.231, "c": 12.964}, "sites": [["Hf", "2g", 0, 0, 0.1187], ["Hf", "2g", 0, 0, 0.3733], ["Fe", "1c", 0.5, 0.5, 0], ["Rh", "1d", 0.5, 0.5, 0.5], ["Rh", "2h", 0.5, 0.5, 0.2522]], "relaxed_in": "r²SCAN", "starting_structure": "a calculated one from the Alexandria database"}, "ground_state": {"method": "r²SCAN", "program": "dft", "energy_above_hull_meV_per_atom": 43, "magnetic_order": "antiferromagnetic"}, "notes_on_the_results": {"notes": ["In the calculated order, spins are parallel out to 12.92 Å, and opposed in all of the Fe–Fe pairs at 12.96 Å and in none at 13.32 Å. The real crystal's pattern can be another.", "Spin–orbit coupling is added to the collinear state by second variation. In r²SCAN the spin moments within atomic spheres are Hf1 ±0.20, Fe ±1.78, Rh2 ±0.16 μB.", "The easy axis is c. Spins at right angles to it, along a, cost 0.049 meV per magnetic atom more, so K = 0.058 MJ/m³, to within about 0.016 from the k-points and how they are summed.", "In meV per magnetic atom, the energy along a less that along c is made of +0.084 from spin–orbit coupling in second variation with smearing, −0.020 from removing the smearing and −0.016 from the dipolar fields between the atoms (without a sample's shape). Half the change in each element's spin–orbit energy is Hf +0.158, Fe −0.101, Rh +0.009. That splits what two elements cause together equally between them, and would add up to the first part if second order were exact.", "Orbital moments are means over a site's atoms, projected on orthogonalised (Löwdin) atomic orbitals, in second variation, and positive where parallel to the atom's spin.", "The dipolar part is summed over the spin density of the run without spin–orbit coupling. It leaves out each atom's field on itself, taking an atom to be all the points that lie nearest to it. With touching spheres as the atoms, it would be −0.015 meV per magnetic atom, in place of −0.016.", "In its projected form, r²SCAN sees the spin density only along the direction that is being tested, so a tilt of the spins away from that direction has no exchange field.", "The finest k-mesh has 1,296 points. The directions' energies are summed on it by tetrahedra, which have no smearing but converge more slowly with the k-mesh. The density, the spin and orbital moments and the elements' shares have a Gaussian smearing of 0.1 eV. The PAW data and the cutoff, of 561 eV, are the defaults of the DFT code."]}, "run_times": {"this_property": ["r²SCAN single point (16 atoms, 162 k-points, spin-polarised): 80 s on 8 vCPUs (Intel Xeon).", "NumPy and SciPy, dipolar sum over the spin density: 10 s on 8 vCPUs (Intel Xeon).", "r²SCAN single point with force-theorem magnetic anisotropy, continued from the converged state, 2 runs (16 atoms, 162 k-points, spin-polarised): 2.4 min and 7.4 min (1,296-point k-mesh for the non-self-consistent bands) on 8 vCPUs (Intel Xeon).", "Together these used 90 vCPU-minutes."]}}